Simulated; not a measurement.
{"formula": "ScZr6N8", "space_group": "Fm-3m", "property": "phonon spectrum", "method": {"name": "harmonic phonons by finite displacements in r²SCAN", "program": "The DFT code for the forces and phonopy 4.13 for the interpolation, with our own scripts for the force constants and sums", "known_error": "In our tests on crystals that r²SCAN makes metals without moments, the entropy at 298 K was typically 2% from the measured one and at worst 13% too low (13 crystals), the highest optical frequency at Γ, without any longitudinal shift, typically 4% and at worst 14% (14), and the zone's boundary wasn't tested."}, "notes": ["The force constants are from frozen waves at 3 distinct wavevectors, on a superlattice that is at least 12 Å across.", "The electrons are smeared by 0.15 eV, which weakens any anomaly that comes from the Fermi surface.", "The sums over the modes are given whether or not the crystal survives to each temperature, and leave out anharmonicity, thermal expansion and the electrons' part.", "The k-points can move a metal's low modes far: in our tests a denser mesh raised one by half in one metal, and made a large imaginary one real in another.", "An instability that the Fermi surface causes between the calculated wavevectors could be missed, as could a weak one to a uniform strain.", "The Debye temperature is that of a Debye spectrum with the same mean frequency, and can lie far from the usual one, which rests on the sound waves.", "The dispersion's lines are in the reciprocal axes of the conventional cell, and run from Γ up to the wave that doubles the primitive cell. A point with * is interpolated, which is least sure for the lowest branches, and can make a real mode imaginary."], "structure": {"cell": {"a": 9.078}, "sites": [["Sc", "4a", 0, 0, 0], ["Zr", "24d", 0, 0.25, 0.25], ["N", "8c", 0.25, 0.25, 0.25], ["N", "24e", 0.2407, 0, 0]], "relaxed_in": "r²SCAN", "starting_structure": "a calculated one from the Alexandria database"}, "values": {"has_imaginary_modes": false, "highest_frequency_cm-1": 605, "optical_frequencies_at_gamma_cm-1": [99, 99, 99, 184, 184, 184, 194, 194, 227, 227, 227, 244, 244, 244, 338, 338, 338, 342, 435, 435, 435, 440, 440, 440, 451, 451, 451, 453, 453, 499, 499, 499, 530, 530, 530, 532, 532, 532, 590, 605, 605, 605], "frequencies_at_zone_boundary_cm-1": {"X": [95, 126, 126, 150, 150, 153, 153, 162, 162, 163, 181, 181, 196, 231, 240, 240, 246, 289, 299, 299, 303, 393, 399, 399, 400, 400, 452, 459, 459, 460, 477, 479, 479, 483, 483, 489, 505, 505, 506, 509, 509, 520, 542, 542, 564], "L": [107, 107, 123, 134, 134, 169, 188, 188, 194, 212, 212, 219, 219, 231, 235, 235, 289, 302, 310, 323, 323, 426, 426, 429, 429, 436, 453, 468, 468, 478, 478, 501, 504, 504, 512, 513, 513, 522, 522, 530, 544, 544, 552, 552, 572]}, "dispersion_cm-1": {"(ζ, 0, 0)": {"ζ = 0": [0, 0, 0, 99, 99, 99, 184, 184, 184, 194, 194, 227, 227, 227, 244, 244, 244, 338, 338, 338, 342, 435, 435, 435, 440, 440, 440, 451, 451, 451, 453, 453, 499, 499, 499, 530, 530, 530, 532, 532, 532, 590, 605, 605, 605], "ζ = 1/2*": [71, 71, 102, 116, 116, 135, 181, 184, 184, 193, 209, 214, 214, 231, 242, 242, 251, 313, 325, 325, 333, 424, 424, 430, 435, 435, 441, 449, 451, 451, 460, 473, 494, 495, 495, 515, 520, 523, 523, 529, 529, 567, 578, 578, 581], "ζ = 1": [95, 126, 126, 150, 150, 153, 153, 162, 162, 163, 181, 181, 196, 231, 240, 240, 246, 289, 299, 299, 303, 393, 399, 399, 400, 400, 452, 459, 459, 460, 477, 479, 479, 483, 483, 489, 505, 505, 506, 509, 509, 520, 542, 542, 564]}, "(ζ, ζ, 0)": {"ζ = 0": [0, 0, 0, 99, 99, 99, 184, 184, 184, 194, 194, 227, 227, 227, 244, 244, 244, 338, 338, 338, 342, 435, 435, 435, 440, 440, 440, 451, 451, 451, 453, 453, 499, 499, 499, 530, 530, 530, 532, 532, 532, 590, 605, 605, 605], "ζ = 1/2*": [97, 102, 118, 125, 125, 168, 174, 179, 187, 205, 209, 212, 217, 226, 242, 245, 267, 295, 316, 320, 324, 419, 423, 429, 429, 444, 448, 452, 453, 469, 473, 490, 490, 494, 505, 511, 514, 520, 526, 527, 532, 545, 546, 559, 574], "ζ = 1": [95, 126, 126, 150, 150, 153, 153, 162, 162, 163, 181, 181, 196, 231, 240, 240, 246, 289, 299, 299, 303, 393, 399, 399, 400, 400, 452, 459, 459, 460, 477, 479, 479, 483, 483, 489, 505, 505, 506, 509, 509, 520, 542, 542, 564]}, "(ζ, ζ, ζ)": {"ζ = 0": [0, 0, 0, 99, 99, 99, 184, 184, 184, 194, 194, 227, 227, 227, 244, 244, 244, 338, 338, 338, 342, 435, 435, 435, 440, 440, 440, 451, 451, 451, 453, 453, 499, 499, 499, 530, 530, 530, 532, 532, 532, 590, 605, 605, 605], "ζ = 1/4*": [78, 78, 110, 112, 112, 122, 178, 191, 191, 199, 199, 225, 225, 234, 238, 238, 265, 322, 332, 332, 334, 428, 428, 438, 443, 443, 452, 453, 453, 456, 464, 464, 496, 496, 497, 525, 525, 529, 531, 534, 534, 576, 584, 586, 586], "ζ = 1/2": [107, 107, 123, 134, 134, 169, 188, 188, 194, 212, 212, 219, 219, 231, 235, 235, 289, 302, 310, 323, 323, 426, 426, 429, 429, 436, 453, 468, 468, 478, 478, 501, 504, 504, 512, 513, 513, 522, 522, 530, 544, 544, 552, 552, 572]}}, "density_of_states": {"bin_width_cm-1": 40, "percent_of_modes": [0, 1, 6, 6, 11, 10, 5, 5, 3, 0, 11, 12, 16, 11, 4, 0]}, "mean_frequency_cm-1": 356, "mean_frequency_by_element_cm-1": {"Sc": 324, "Zr": 198, "N": 479}, "debye_temperature_of_the_mean_frequency_K": 683, "widest_gap_cm-1": 51, "branch_groups": [{"branches": 21, "range_cm-1": [0, 342], "kinetic_energy_percent": {"Zr": 84, "Sc": 11}}, {"branches": 24, "range_cm-1": [393, 605], "kinetic_energy_percent": {"N": 95}}], "zero_point_energy_meV_per_atom": 66.2, "vibrational_free_energy_meV_per_atom": {"50 K": 66, "100 K": 65, "200 K": 58, "298 K": 43, "600 K": -38, "1000 K": -201}, "vibrational_entropy_J_per_K_mol_atoms": {"50 K": 0.7, "100 K": 3.5, "200 K": 10.9, "298 K": 17.7, "600 K": 32.8, "1000 K": 45.0}, "isochoric_heat_capacity_J_per_K_mol_atoms": {"50 K": 2.0, "100 K": 6.7, "200 K": 14.9, "298 K": 19.2, "600 K": 23.3, "1000 K": 24.3}, "isochoric_specific_heat_at_298_K_J_per_g_K": 0.409, "mean_on_site_force_constant_N_per_m": {"Sc": 298, "Zr": 240, "N": 193}, "rms_displacement_along_one_axis_at_298_K_Å": {"Sc": 0.052, "Zr": 0.057, "N": 0.062}, "rms_displacement_along_one_axis_at_0_K_Å": {"Sc": 0.036, "Zr": 0.033, "N": 0.051}}, "ground_state": {"method": "r²SCAN", "program": "dft", "energy_above_hull_meV_per_atom": 28, "magnetic_order": "none"}, "notes_on_the_results": {"notes": ["The zone's boundary is listed only where a wave doubles the cell. The softest mode there has 99% of its kinetic energy on Zr, and moves the atoms mostly across the wavevector. Zr moves furthest."]}, "run_times": {"this_property": ["r²SCAN single point (15 atoms, 8×8×8 k-mesh): 14 s on 4 vCPUs (Intel Xeon).", "r²SCAN single point, 17 runs: from 40 s (15 atoms, 8×8×8 k-mesh) to 3.0 min (30 atoms, 256 k-points) on 16 vCPUs, summing to 24 min.", "phonopy, phonon spectrum and thermal properties from given force constants (15 atoms): 2 s on 4 vCPUs (AMD EPYC).", "phonopy, phonon density of states from given force constants (15 atoms): 2 s on 4 vCPUs (AMD EPYC).", "phonopy, phonon dispersion from given force constants (15 atoms): 2 s on 4 vCPUs (AMD EPYC).", "Together these used 6.5 vCPU-hours."]}}